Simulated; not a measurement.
{"formula": "BiCu2VO6", "space_group": "P-1", "property": "band gap and magnetic moments under pressure", "method": {"name": "r²SCAN, from cells of slightly less and more volume with the shape and atoms relaxed, at 0 K", "program": "dft", "known_error": "In our tests of r²SCAN on nine mostly stiff crystals without moments, the gap's dE/d ln V was on average 1.0 eV from the measured one and its dE/dP 7 meV per GPa, though a soft crystal's error per GPa can be many times that, and those tests say nothing of a magnet's slopes."}, "notes": ["The slopes leave out spin–orbit coupling, which can change them.", "The remaining notes are on the crystal's structure and ground state.", "r²SCAN binds monovalent Cu in oxides too weakly against divalent Cu and the metal, by about 0.1 eV for each Cu atom in our test against measurement. So it makes Cu₂O unstable against CuO and Cu, though the real one is stable.", "r²SCAN can choose the wrong magnetic order, or give one to a crystal that really has none."], "caution": "Some of these results are doubtful; see the notes after them.", "values": {"gap_slope_with_pressure_meV_per_GPa": -1.6, "gap_slope_with_log_volume_eV": 0.14, "least_direct_gap_slope_with_log_volume_eV": 0.33, "log_moment_slope_with_log_volume": 0.18, "hydrostatic_bulk_modulus_GPa": 88.0}, "structure": {"cell": {"a": 7.783, "b": 9.009, "c": 12.821, "alpha": 90.64, "beta": 107.66, "gamma": 115.36}, "sites": [["Bi", "2i", 0.0816, 0.0347, 0.1549], ["Bi", "2i", 0.101, 0.7105, 0.4689], ["Bi", "2i", 0.1296, 0.4102, 0.8357], ["Cu", "2i", 0.2343, 0.4668, 0.3617], ["Cu", "2i", 0.238, 0.8208, 0.0251], ["Cu", "2i", 0.2427, 0.1764, 0.7009], ["Cu", "2i", 0.354, 0.8251, 0.2961], ["Cu", "2i", 0.387, 0.5214, 0.6319], ["Cu", "2i", 0.4092, 0.1896, 0.9793], ["V", "2i", 0.2836, 0.8509, 0.7693], ["V", "2i", 0.3132, 0.154, 0.4625], ["V", "2i", 0.3278, 0.4896, 0.1239], ["O", "2i", 0.0351, 0.791, 0.7334], ["O", "2i", 0.0852, 0.3506, 0.0713], ["O", "2i", 0.1351, 0.625, 0.3127], ["O", "2i", 0.158, 0.8159, 0.1563], ["O", "2i", 0.1664, 0.4902, 0.4934], ["O", "2i", 0.1754, 0.1482, 0.5431], ["O", "2i", 0.181, 0.9865, 0.3566], ["O", "2i", 0.1819, 0.0104, 0.0014], ["O", "2i", 0.1832, 0.3625, 0.683], ["O", "2i", 0.201, 0.1895, 0.8444], ["O", "2i", 0.3227, 0.7191, 0.6983], ["O", "2i", 0.3609, 0.6715, 0.0654], ["O", "2i", 0.3773, 0.853, 0.9132], ["O", "2i", 0.3869, 0.3432, 0.4122], ["O", "2i", 0.3957, 0.0513, 0.7319], ["O", "2i", 0.4068, 0.5349, 0.2696], ["O", "2i", 0.471, 0.4119, 0.0932], ["O", "2i", 0.4724, 0.8483, 0.4544]], "relaxed_in": "r²SCAN", "starting_structure": "a calculated one from the Materials Project"}, "ground_state": {"method": "r²SCAN", "program": "dft", "energy_above_hull_meV_per_atom": 33, "band_gap_eV": 1.18, "band_gap_with_spin_orbit_eV": 1.16, "magnetic_order": "ferrimagnetic"}, "notes_on_the_results": {"notes": ["With 2% less and more volume (steps of 0.02 in ln V), and the shape and atoms relaxed, in the same magnetic order, the pressure changes by +1.87 and −1.65 GPa, which is a bulk modulus of 88.0 GPa. Each 1% of volume changes a by 0.20%, b by 0.40% and c by 0.24%, and the angles too.", "The r²SCAN gap changes by −4 meV when squeezed and by +1 meV when stretched, so dE/d ln V is 0.14 eV and dE/dP is −1.6 meV per GPa. The two sides differ, so that slope is rough.", "The least direct gap changes by −8 meV when squeezed and by +5 meV when stretched, so its dE/d ln V is 0.33 eV and its dE/dP is −3.8 meV per GPa.", "The integral of the spin density's size, which is 0.18 μB per atom, changes by −0.38% when squeezed and by +0.34% when stretched, so d ln m/d ln V is 0.18.", "A slope of under 1 eV in the volume is within the method's error, so even its sign is unsure.", "The remaining notes are on the crystal's structure and ground state.", "The crystal's relaxation moved far from the starting structure.", "The crystal's relaxation began in space group C2/m with 60 atoms in the primitive cell, and didn't keep that symmetry.", "Its opposed Cu moments are equal, as in an antiferromagnet, and it counts as ferrimagnetic only because no symmetry relates their sites.", "Without a U, the gap in r²SCAN of a compound with moments on an open d shell can be several times too narrow."]}, "run_times": {"this_property": ["r²SCAN relaxation in a fixed cell, 9 runs (60 atoms, 60 k-points, spin-polarised): from 3.5 min to 16 min (both of those: 7 steps) on 16 vCPUs, summing to 87 min.", "r²SCAN single point with band energies, 3 runs (60 atoms, 60 k-points, bands at 22 k-points, spin-polarised): 1.8 to 2.7 min each on 16 vCPUs (Intel Xeon), summing to 6.5 min.", "Together these used 25 vCPU-hours."]}}